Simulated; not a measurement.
{"formula": "NiSbS", "space_group": "Pmn2_1", "property": "magnetocrystalline anisotropy and orbital moments", "method": {"name": "r²SCAN with spin–orbit coupling, in the projected form, by second variation, summed by tetrahedra, without the spins' canting", "program": "dft", "known_error": "On 20 ferromagnetic metals in our tests, given their measured structures and orders, it had the measured easy direction for 16 and the anisotropy constant within a factor of two for 10, but another order can reverse its sign. r²SCAN has no unique form for spins that can tilt. On 60 random magnets with small cells, in the DFT code but with smearing, older PAW data and coarser k-meshes, the spin–orbit part in its multicollinear form, which we trust less, differed from the projected form's by a median of 21%, and had the other sign for 6."}, "notes": ["The anisotropy is for 0 K, and includes the dipolar energy. We haven't tested the orbital moments against measurements."], "caution": "The crystal's structure or ground state is in some doubt; see the notes after the results.", "values": {"anisotropy_constant_MJ_per_m3": 0.63, "anisotropy_energy_meV_per_magnetic_atom": 0.21, "easy_axis": "b", "hard_axis": "c", "direction_is_clear_of_the_k_point_error": true, "spin_magnetisation_T": 0.12, "orbital_moments_μB": {"spins along b": {"Ni": 0.036}, "spins along a": {"Ni": 0.037}}}, "structure": {"cell": {"a": 3.7, "b": 4.934, "c": 5.945}, "sites": [["Ni", "2a", 0, 0.2185, 0], ["Sb", "2a", 0, 0.4591, 0.3774], ["S", "2a", 0, 0.0453, 0.6334]], "relaxed_in": "r²SCAN", "starting_structure": "a calculated one from the Alexandria database"}, "ground_state": {"method": "r²SCAN", "program": "dft", "energy_above_hull_meV_per_atom": 7, "magnetic_order": "ferromagnetic"}, "notes_on_the_results": {"notes": ["Spin–orbit coupling is added to the collinear state by second variation. In r²SCAN the spin moments within atomic spheres are Ni 0.49, S 0.07 μB.", "The easiest direction is b. Spins along a cost 0.213 meV per magnetic atom more, and along c, the hardest, 0.284. The barrier between the first two is K = 0.63 MJ/m³, to within about 0.04 from the k-points and how they are summed.", "In meV per magnetic atom, the energy along a less that along b is made of +0.213 from spin–orbit coupling in second variation with smearing, +0.000 from removing the smearing and +0.000 from the dipolar fields between the atoms (without a sample's shape). Half the change in each element's spin–orbit energy is Ni −0.017, Sb +0.238, S −0.004. That splits what two elements cause together equally between them, and would add up to the first part if second order were exact.", "Orbital moments are means over a site's atoms, projected on orthogonalised (Löwdin) atomic orbitals, in second variation, and positive where parallel to the atom's spin.", "The anisotropy field 2|K|/M would be 13.3 T and the hardness 7.49, but no field, magnetic hardness or energy product is given as a value where μ₀M is under 0.2 T.", "The dipolar part is summed over the spin density of the run without spin–orbit coupling. It leaves out each atom's field on itself, taking an atom to be all the points that lie nearest to it.", "In its projected form, r²SCAN sees the spin density only along the direction that is being tested, so a tilt of the spins away from that direction has no exchange field. Symmetry lets the spins cant when they lie along some of these directions. The projected form leaves out the energy of that canting, which can exceed the whole anisotropy, and reverse its sign.", "The finest k-mesh has 11,664 points. The directions' energies are summed on it by tetrahedra, which have no smearing but converge more slowly with the k-mesh. The density, the spin and orbital moments and the elements' shares have a Gaussian smearing of 0.1 eV. The PAW data and the cutoff, of 528 eV, are the defaults of the DFT code.", "The remaining notes are on the crystal's structure and ground state.", "The crystal lies 7 meV per atom above another structure of this formula, a measured one (COD 9012259) in space group P2_13.", "DFT often gives a metal weak moments that the real one lacks, so this one's may not be real."]}, "run_times": {"this_property": ["r²SCAN single point (6 atoms, 432 k-points, spin-polarised): 39 s on 4 vCPUs (Intel Xeon).", "NumPy and SciPy, dipolar sum over the spin density: 3 s on 4 vCPUs (Intel Xeon).", "r²SCAN single point with force-theorem magnetic anisotropy, continued from the converged state, 2 runs (6 atoms, 432 k-points, spin-polarised): 3.7 min (3,456-point k-mesh for the non-self-consistent bands) and 9.7 min (11,664-point k-mesh for the non-self-consistent bands) on 4 vCPUs (Intel Xeon).", "Together these used 56 vCPU-minutes."]}}